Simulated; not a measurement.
{"formula": "RbTiO(PO4)", "space_group": "Pna2_1", "property": "relaxed structure and ground state", "method": {"name": "B3LYP", "program": "dft", "in_general": "The crystal is relaxed with density functional theory in a plane-wave PAW code, using B3LYP, a hybrid functional that was fitted to molecules, with a fifth of exact exchange, with spin. DFT starts from a learned potential's guess (PET-MAD or PET-OMat) where that lies near the starting structure, and from the starting structure too where the guess goes far. A few collinear magnetic orders are tried wherever a moment survives, and the relaxation keeps the starting symmetry unless such an order lowers it. All this is at 0 K, for perfectly ordered crystals, without zero-point energy, spin–orbit coupling, a Hubbard U or long-range dispersion forces. Here r²SCAN relaxes each crystal first and searches its magnetic orders. B3LYP then relaxes it again on a coarser k-mesh, and its energy is corrected to the usual mesh by the change that r²SCAN shows between the two. In HSE06, where we tested it, that leaves an error of about 2 meV per atom in an insulator, and up to 20 in a metal. Where both functionals give a crystal no moments and a gap of over 0.15 eV, and r²SCAN shows that the coarser mesh displaces its structure, that is corrected in the same way."}, "values": {"volume_Å3_per_atom": 14.31, "density_g_per_cm3": 3.54, "band_gap_eV": 5.1, "least_direct_gap_eV": 5.1, "magnetic_order": "none"}, "structure": {"cell": {"a": 13.099, "b": 6.574, "c": 10.633}, "sites": [["Rb", "4a", 0.1056, 0.1936, 0], ["Rb", "4a", 0.1159, 0.7843, 0.2498], ["Ti", "4a", 0.1291, 0.499, 0.5742], ["Ti", "4a", 0.2474, 0.7657, 0.8228], ["P", "4a", 0, 0.3362, 0.3165], ["P", "4a", 0.1797, 0.003, 0.5643], ["O", "4a", 0.0151, 0.4802, 0.4274], ["O", "4a", 0.016, 0.5379, 0.6945], ["O", "4a", 0.0953, 0.7994, 0.8385], ["O", "4a", 0.0967, 0.2061, 0.2943], ["O", "4a", 0.1145, 0.1922, 0.5929], ["O", "4a", 0.1147, 0.8144, 0.5345], ["O", "4a", 0.2214, 0.4567, 0.4336], ["O", "4a", 0.2226, 0.5496, 0.6856], ["O", "4a", 0.2501, 0.4585, 0.1776], ["O", "4a", 0.2508, 0.5453, 0.9488]], "relaxed_in": "B3LYP", "starting_structure": "a measured one from the Crystallography Open Database", "before_relaxation": {"space_group": "Pna2_1", "cell": {"a": 12.963, "b": 6.503, "c": 10.561}, "sites": [["Rb", "4a", 0.1055, 0.1921, 0], ["Rb", "4a", 0.115, 0.7835, 0.2488], ["Ti", "4a", 0.1271, 0.4997, 0.5745], ["Ti", "4a", 0.2483, 0.768, 0.8231], ["P", "4a", 0.0003, 0.3331, 0.3169], ["P", "4a", 0.1799, 0.0019, 0.5623], ["O", "4a", 0.0145, 0.4791, 0.4286], ["O", "4a", 0.0136, 0.5389, 0.6943], ["O", "4a", 0.0945, 0.8062, 0.8376], ["O", "4a", 0.0981, 0.2018, 0.2952], ["O", "4a", 0.1129, 0.1904, 0.5901], ["O", "4a", 0.1138, 0.8115, 0.5322], ["O", "4a", 0.222, 0.4607, 0.4315], ["O", "4a", 0.2226, 0.5451, 0.6845], ["O", "4a", 0.2479, 0.4579, 0.1743], ["O", "4a", 0.249, 0.5437, 0.9474]]}}, "measured": ["Measured at 293 K: a = 12.963 Å, b = 6.503 Å and c = 10.561 Å (Norberg et al., Acta Crystallographica B, 2003; COD 2103975). The relaxed volume is 2.9% larger. In the measured cell, the relaxed fractional coordinates put every atom within 0.05 Å of its measured place."], "notes_on_the_results": {"notes": ["Relaxed RbTiO(PO₄): space group Pna2_1, 64 atoms in the primitive cell, 14.31 Å³ per atom, 3.54 g/cm³", "Neighbours: Rb1 and Rb2 have 9 O at 2.77 to 3.45 Å [more O from 3.77 Å]. Ti1 and Ti2 have 6 O at 1.74 to 2.16 Å [TiO₆ octahedron, uneven bonds, angles 81 to 101°]. P1 and P2 have 4 O at 1.52 to 1.55 Å. O1, O4, O6, O9 and O10 have 1 P at 1.52 to 1.55 Å, 1 Ti at 1.97 to 2.16 Å (P–O–Ti 132 to 135°) and 2 Rb at 2.77 to 3.24 Å. O2 has 1 P at 1.55 Å, 1 Ti at 1.97 Å (P–O–Ti 135°) and 2 Rb at 2.80 and 3.15 Å. O3 and O5 have 1 P at 1.54 to 1.55 Å, 1 Ti at 2.01 to 2.04 Å (P–O–Ti 136 to 137°) and 1 Rb at 3.11 to 3.45 Å. O7 has 2 Ti at 1.77 and 1.94 Å (139° apart) and 2 Rb at 2.84 and 3.22 Å. O8 has 2 Ti at 1.74 and 2.06 Å (137° apart) and 2 Rb at 2.82 and 3.14 Å. The shortest Rb–P distance is 3.39 Å, Ti–Ti 3.48 Å, Rb–Ti 3.72 Å and Rb–Rb 3.78 Å.", "Formation energy: −2.827 eV per atom, from bcc Rb (space group Im-3m), hcp Ti (space group P6_3/mmc), black P (space group Cmce; measured enthalpies start from red P or else from white P, which lies higher) and O₂ molecules.", "Magnetism: no moments.", "r²SCAN had relaxed the crystal to 13.96 Å³ per atom.", "Band gap (B3LYP): 5.10 eV, direct, at the zone-boundary point k = (0, 0.5, 0.5). The valence bands are as high at Γ, to within 0.01 eV. On this structure r²SCAN's gap is 3.54 eV, from Γ to a point near k = (0.5, 0.5, 0.14), and its least direct gap is 3.57 eV. Here k is in the reciprocal axes of the conventional cell."]}, "run_times": {"this_calculation": ["The learned potential PET-MAD, first guess at the structure, which DFT may not use (64 atoms): 24 s on 4 vCPUs (Intel Xeon).", "r²SCAN single point, 3 runs (64 atoms): from 27 s (12 k-points, spin-polarised) to 47 s (54 k-points) on 16 vCPUs (AMD EPYC), summing to 2.0 min.", "r²SCAN single point (64 atoms, 4 k-points): 26 s on 4 vCPUs (AMD EPYC).", "r²SCAN relaxation (64 atoms, 12 k-points, 6 steps): 30 s on 16 vCPUs (AMD EPYC).", "B3LYP relaxation (64 atoms, 4 k-points, 7 steps): 4.3 min on 16 vCPUs (Intel Xeon).", "r²SCAN single point with band energies, 3 runs (64 atoms, 12 k-points): from 31 s (bands at 17 k-points) to 77 s (bands at 32 k-points) on 16 vCPUs, summing to 2.9 min.", "B3LYP single point with band energies (64 atoms, 8 k-points, bands at 2 k-points): 95 s on 32 vCPUs (AMD EPYC).", "Together these used 3.5 vCPU-hours."]}}